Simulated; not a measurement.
{"formula": "Fe3Pt", "space_group": "Pm-3n", "property": "relaxed structure and formation energy", "method": {"name": "r²SCAN", "program": "dft", "known_error": "On magnetic metals in our tests, it missed measured formation enthalpies by 0.08 eV per atom and volumes by 2% on average. Its competing phases and elements may have used one too. Put on one zero, their energies agreed within 0.13 meV per atom in nine of ten, but about one magnetic run in fifty ended in another state."}, "notes": ["A learned potential took the relaxation's first steps, and DFT finished it. No distortion of lower symmetry was looked for, except any that an order of spins or orbitals brings, so the crystal may be unstable against one.", "The values with spin–orbit coupling rest on a further run, with no atom moved and the spins started along c. All the others leave it out.", "The hull is built from a list of measured and predicted phases of these elements, in the same method. Most of those were relaxed by a learned potential and then loosely by DFT, which in a few left the potential's cell as it was.", "In our tests the cohesive energies of 22 transition metals missed by 0.4 eV per atom on average, and a compound carries its elements' errors in proportion.", "The states at the Fermi level are averaged over about 0.1 eV.", "The formation energy is relative to ferromagnetic bcc Fe and fcc Pt.", "r²SCAN puts the magnetic metals Cr, Fe and Co too low in energy beside many of their compounds, so one that has been made can seem unstable, most of all where that element is among its competing phases. In our tests, the formation energies of CoSb, Co₂P, Zr₂Co, HfCo₂, FeGe, FeSi and Cr₃Si lay about 0.1 to 0.2 eV per atom above measured ones, but those of Pt's alloys with Cr or Fe (CrPt₃, FePt, FePt₃ and Fe₃Pt) lay about as far below.", "r²SCAN can give a metal moments that are too large, or that the real one lacks, and can choose the wrong order."], "values": {"formation_energy_eV_per_atom": -0.207, "energy_above_hull_meV_per_atom": 0, "cohesive_energy_eV_per_atom": 5.13, "band_gap_eV": 0.0, "states_at_fermi_level_per_eV_per_atom": 0.51, "unenhanced_sommerfeld_coefficient_mJ_per_K2_per_mol_of_atoms": 1.21, "density_g_per_cm3": 11.42, "volume_Å3_per_atom": 13.18, "magnetic_order": "ferromagnetic", "kind_of_order_is_decided_in_this_method": true, "net_moment_μB_per_formula_unit": 9.3, "formation_energy_with_spin_orbit_eV_per_atom": -0.206, "band_gap_with_spin_orbit_eV": 0.0, "states_at_fermi_level_with_spin_orbit_per_eV_per_atom": 0.48, "dimensions_of_bonding": 3, "is_polar": false, "nearest_neighbours_Å": {"Fe–Fe": 2.36, "Fe–Pt": 2.64}, "neighbours": {"Fe": "10 Fe (2 at 2.36 and 8 at 2.89 Å) and 4 Pt at 2.64 Å", "Pt": "12 Fe at 2.64 Å [icosahedron]"}, "lowest_mixture_of_other_formulas": [{"formula": "Fe5Pt", "space_group": "Cmmm", "share_of_atoms": 0.75, "formation_energy_eV_per_atom": -0.16, "structure_is_from": "Alexandria"}, {"formula": "FePt", "space_group": "P4/mmm", "share_of_atoms": 0.25, "formation_energy_eV_per_atom": -0.341, "structure_is_from": "the Materials Project"}], "energy_above_that_mixture_meV_per_atom": -2}, "measured": ["Measured on Fe3Pt (Cu3Au (L1_2) type, ordered, Pm-3m): saturation moment per atom 2.2 μB (extrapolated to 0 K, magnetization).", "Measured on Fe0.75Pt0.25 (Pm-3m): saturation moment per atom 2.15 μB.", "Measured on Fe3Pt (Pm-3m): volume 12.97 Å³/atom (diffraction).", "Measured on Fe3Pt (Pm-3m): volume 14.49 Å³/atom (diffraction)."], "structure": {"cell": {"a": 4.724}, "sites": [["Fe", "6c", 0.25, 0, 0.5], ["Pt", "2a", 0, 0, 0]], "relaxed_in": "r²SCAN", "before_relaxation": {"source": "a calculated one from the Alexandria database", "space_group": "Pm-3n", "cell": {"a": 4.722}, "sites": [["Fe", "6c", 0.25, 0, 0.5], ["Pt", "2a", 0, 0, 0]]}}, "notes_on_the_results": {"notes": ["Another structure of this formula, one from the Materials Project in space group P4/mmm, lies 32 meV per atom above the crystal.", "The relaxed crystal is itself among the listed phases, one from Alexandria."]}, "run_times": {"relaxation_and_ground_state": ["The learned potential PET-OMat, first guess at the structure, which DFT may not use (8 atoms): 5 s on 4 vCPUs (AMD EPYC).", "r²SCAN single point, 8 runs (8 atoms): from 6 s (5×5×5 k-mesh, spin-polarised) to 30 s (864 k-points, spin-polarised) on 4 vCPUs (AMD EPYC), summing to 1.9 min.", "r²SCAN single point, 5 runs (16 atoms, spin-polarised, light settings): from 9 s (6×6×6 k-mesh) to 20 s (250 k-points) on 16 vCPUs (AMD EPYC), summing to 72 s.", "r²SCAN relaxation, 4 runs (spin-polarised): from 8 s (8 atoms, 500 k-points, 5 steps) to 34 s (16 atoms, 180 k-points, 6 steps) on 16 vCPUs (AMD EPYC), summing to 88 s.", "r²SCAN single point (8 atoms, 500 k-points, spin-polarised, light settings): 15 s on 4 vCPUs (AMD EPYC).", "r²SCAN single point with band energies, 2 runs (8 atoms, 864 k-points, bands at 85 k-points, spin-polarised): 9 to 12 s each on 16 vCPUs (AMD EPYC).", "r²SCAN single point with density of states (8 atoms, 256 k-points, 2,048-point k-mesh for the density of states, spin-polarised): 20 s on 4 vCPUs (AMD EPYC).", "r²SCAN+SOC single point with density of states (8 atoms, 256 k-points, 2,048-point k-mesh for the density of states): 74 s on 16 vCPUs (AMD EPYC).", "Together these used 78 vCPU-minutes."]}}